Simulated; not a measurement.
{"formula": "CuAl3P2Se2", "space_group": "P-4m2", "property": "point defect", "of": {"defect": "Si on Al's site", "site": ["Al", "1d", 0, 0, 0.5]}, "method": {"name": "r²SCAN supercell at one k-point, searched from several starting structures in PBEsol, corrected for its size, and set against HSE06's band edges", "program": "VASP 6.6.1, with our DFT code for the band edges and the permittivity, and pydefect 0.10.1 for the correction"}, "notes": ["Charges from +1 to −1 were calculated, in a supercell of 64 atoms whose images lie 11.0 Å apart. There, at one mean-value k-point, away from Γ, VASP relaxed twelve defect structures with PBEsol, and then, with r²SCAN, the best at each charge that the defect held. A relaxation stops, often at its first step in the second functional, once it is predicted to gain under 4 meV more in the first or 8 meV in the second, and that gain is counted. One that runs out of steps may have up to 50 meV left. The size correction (after Kumagai and Oba) uses a static permittivity of 9.1 to 9.2 by axis. Of two sites it is on the one that is lowest at a charge of +1, by 0.28 eV in PBEsol. Its other charges were started only there, and on another site its levels may differ.", "Only the nearest neighbours are listed, so longer bonds may be left out.", "The remaining notes are on the crystal's structure and ground state.", "r²SCAN puts Cu's and Ag's filled d levels too high, so such a compound's gap is typically 0.6 to 1.1 eV too narrow, and can close."], "caution": "Some of these results are doubtful; see the notes after them.", "structure": {"cell": {"a": 3.891, "c": 11.126}, "sites": [["Cu", "1a", 0, 0, 0], ["Al", "1d", 0, 0, 0.5], ["Al", "2f", 0.5, 0.5, 0.2558], ["P", "2g", 0, 0.5, 0.3773], ["Se", "2g", 0, 0.5, 0.8731]], "relaxed_in": "r²SCAN", "starting_structure": "a calculated one, made by putting other elements into a structure from the Materials Project or the Crystallography Open Database and relaxing it with the learned potential PET-OMat"}, "values": {"host_band_gap_eV": 1.91, "stable_charges": [1, 0], "further_charges_may_be_stable": true, "transition_levels": [{"charges": "+1/0", "above_valence_band_eV": null, "below_conduction_band_eV": null}], "formation_energy_with_fermi_level_at_valence_band_top_eV": {"+1": -0.2, "0": null, "-1": 3.42}, "formation_energy_with_fermi_level_in_mid_gap_eV": 0.75, "growth_for_these_energies": {"favours_the_defect": "most", "chemical_potentials_from_elements_at_0_K_eV": {"Si": -0.3, "Al": -1.11}, "in_equilibrium_with": ["the phases into which the crystal would decompose, in its place", "solid AlP from the Materials Project", "solid CuAlSe₂ from the Materials Project", "solid Cu₄Si from our own calculations", "solid CuAl₅Se₈ (structure by analogy)", "solid CuAlSi₂P₄ from our own calculations"]}, "unpaired_electrons": {"+1": 0, "0": 1}}, "ground_state": {"method": "r²SCAN", "program": "our DFT code", "energy_above_hull_meV_per_atom": 6, "magnetic_order": "none"}, "notes_on_the_results": {"notes": ["Aligned by the mean electrostatic potential, HSE06's valence-band top lies 0.67 eV below r²SCAN's, and its conduction-band bottom 0.03 eV above r²SCAN's, whose gap is 1.20 eV with the supercell's settings. Unless it is said below, a deep level stays put while those edges move, so its depth changes by that edge's shift.", "It isn't known whether the defect can turn negative.", "At a charge of +1, it has 4 P at 2.29 Å, where Al had 4 P at 2.38 Å. At a charge of 0 the defect has the localised electron. 30% of its orbital is on one Si, with 32% in all on three P nearby. The Si's 4 bonds to P, of 2.29 Å, lengthen by 0.10 Å.", "At a charge of −1 it or the atoms near it can rearrange, but the best such structure that was found misses being stable by 0.03 eV where it comes nearest: it has 3 P at 2.29 Å, where Al had 4 P at 2.38 Å (of which 1 P is now 3.54 Å away), and lies 1.2 Å off the site.", "These energies put the crystal 6 meV per atom above its competing phases of other formulas, which is within the functional's error, so it is taken as level with them, which narrows the chemical potentials' range or fixes them.", "The following capture's numbers are only for information, and aren't settled, since the energy of one of its two charges isn't. At a charge of 0 the defect can capture a hole from the valence-band top, which frees 1.68 eV. The atoms then move, by 1.7 amu^½ Å in mass-weighted distance, and give 0.39 eV to phonons, so the emission peaks at 1.30 eV. Of that relaxation, 0.04 eV is the correction for the cell's size, mostly for the ions' polarisation beyond it. The motion and its forces are only those within the cell. By the forces that set off that motion, the phonons' mean energy is 42 meV, and so the Huang–Rhys factor is 9.3. That makes the band 0.30 eV wide at half its height in the cold, and 0.37 eV at 300 K. The two states' parabolas cross 1.1 eV up, which is the classical barrier to capture without light. Any error in HSE06's gap passes into these energies.", "At a charge of 0 the electron is loosely trapped. In our tests such ones came out up to 1.1 eV deeper than in HSE06, so that charge's energy and levels aren't settled.", "These numbers aren't settled, and are only for information. With the Fermi level at the valence-band top, the formation energy came out at 1.48 eV at a charge of 0. A localised carrier's energy is from an orbital of the distorted cell without it, and moves with its band edge from r²SCAN to HSE06. Counted from the valence-band top, the runs put the level (+1/0) at 1.68 eV.", "With the Fermi level less than 0.20 eV above the valence-band top its energy is below zero, so it would form until it had pushed the Fermi level back."], "on_the_method": {"known_error": "Twenty donors' levels were 0.15 eV from measured ones on average, but the seven deeper than 0.1 eV were 0.4 off and the worst 1.4; formation energies were 0.5 eV off for Schottky and Frenkel pairs, nearly all in halides, and a like calculation of neutral oxygen vacancies was 0.8 eV off."}}, "run_times": {"this_property": ["Our DFT code, r²SCAN single point (8 atoms, 50 k-points): 7 s on 4 vCPUs (AMD EPYC).", "Our DFT code, HSE06 single point with band energies (8 atoms, 147 k-points, bands at 3 k-points): 71 s on 16 vCPUs (AMD EPYC).", "Our DFT code, r²SCAN single point with band energies (8 atoms, 128 k-points, bands at 4 k-points): 8 s on 4 vCPUs (AMD EPYC).", "Our DFT code, r²SCAN DFPT Γ-point phonons, permittivity and Born charges with their ground state (8 atoms, 128 k-points, further k-points of its own for the field's response): 35 s on 16 vCPUs (AMD EPYC).", "pydefect, finite-size charge corrections, 14 runs: 2 to 3 s each on 4 vCPUs, summing to 33 s.", "Its runs, timed or not, include those on the perfect crystal, and any on an element, but not those behind its hull of competing phases."]}}